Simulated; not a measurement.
{"formula": "Bi2Te3", "space_group": "R-3m", "property": "the electronic and static permittivities, Born charges and optical vibrations at Γ", "method": {"name": "the dielectric response, starting from the crystal as relaxed in revPBE", "program": "our DFT code", "run_in": "revPBE", "as_run": ["Our DFT code calculated the response to a field and the vibrations at Γ by perturbation theory in revPBE, for the relaxed crystal. The k-mesh may be coarse for the vibrations. It wasn't refined further, since a small error in their forces would change the static permittivity by under 4%."], "by_quantity": ["birefringence: revPBE, of the electrons alone, at long wavelengths; in size", "refractive index: revPBE, of the electrons alone, at long wavelengths"], "in_general": "Perturbation theory gives the electronic permittivity and, except in most magnets, the Born charges. Where it can't take the ground state's functional, another stands in. Harmonic vibrations give the ions' part. Against measurements, r²SCAN's electronic permittivity was typically 5% off (HSE06's 2%), at worst 31% high or 66% low, and the top frequency 3%. Across 120 crystals, r²SCAN's static permittivity was typically 4% off below 20, and 21% above. Our DFT code gives the electrons' response and force constants. A repeat uses VASP. Our own scripts take slopes where runs give only forces or Berry phases, impose symmetry and sum rules, find the modes, and apply Gonze and Lee's formulas."}, "notes": ["Our DFT code calculated the response to a field and the vibrations at Γ by perturbation theory in revPBE, for the relaxed crystal. The k-mesh may be coarse for the vibrations. It wasn't refined further, since a small error in their forces would change the static permittivity by under 4%."], "caution": "Some of these results are doubtful; see the notes after them.", "structure": {"cell": {"a": 4.472, "c": 42.7}, "sites": [["Bi", "6c", 0, 0, 0.382], ["Te", "3a", 0, 0, 0], ["Te", "6c", 0, 0, 0.2446]], "relaxed_in": "revPBE", "starting_structure": "a measured one from the Crystallography Open Database"}, "values": {"electronic_permittivity": 13.36, "static_permittivity": 48.1, "refractive_index": 3.655, "birefringence": 2.47, "lowest_optical_vibration_at_Γ_in_cm⁻¹": 34, "highest_vibration_at_Γ_without_the_longitudinal_shift_in_cm⁻¹": 139, "highest_vibration_at_Γ_with_the_longitudinal_shift_in_cm⁻¹": 139}, "notes_on_the_results": {"notes": ["Electronic permittivity ε∞, with the ions held: 18.38 in the plane of a and b and 3.30 along c, with a mean of 13.36. Well below the gap and above the vibrations, the mean gives a refractive index of 3.655, and the birefringence is 2.470, with the lower index for a field along c. In revPBE, whose gaps are usually too narrow, the least direct gap is only 1.21 eV, and spin–orbit coupling is left out, so the index and the figures that follow from it may be far off.", "Born charges in e, as means over directions: Bi +4.71 (principal values +0.64, +6.75 and +6.75), Te1 −3.73 (principal values −5.17, −5.17 and −0.83), Te2 −2.85 (principal values −4.16, −4.16 and −0.23).", "Static permittivity, with the ions free and the cell held: 70.5 in the plane of a and b and 3.44 along c, with a mean of 48.1. Of the 34.8 that the ions add to the mean, 33.8 comes from the vibration at 58 cm⁻¹ (kinetic energy 58% Te and 42% Bi). The polar vibrations' mean frequency, weighted by what each adds and taken over inverse squares, is 58 cm⁻¹.", "Optical vibrations at Γ, without the longitudinal shift, in cm⁻¹: 34 (×2), 52, 58* (×2), 96* (×2), 100 (×2), 107*, 134*, 139. Those marked * are infrared-active. The lowest one's kinetic energy is 70% Bi and 30% Te, and the highest one's 54% Te and 46% Bi. With the field that a long polar wave brings, the polar vibrations reach 136 cm⁻¹ at most, so the highest frequency is still the 139 of one that isn't polar."], "on_the_method": {"caveats": ["In revPBE, whose gaps are usually too narrow, the least direct gap is only 1.21 eV, and spin–orbit coupling is left out, so the index and the figures that follow from it may be far off.", "Its layers, chains or molecules are all but unbound in this functional, so its volume probably depends on where the relaxation stopped."]}}, "run_times": {"this_calculation": ["Our DFT code, revPBE DFPT Γ-point phonons, permittivity and Born charges with their ground state (5 atoms, 98 k-points, 160-point k-mesh for the field's response in a reduced basis): 8.4 min on 4 vCPUs (Intel Xeon)."]}}